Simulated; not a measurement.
{"formula": "PbO", "space_group": "Pbcm", "property": "spontaneous polarisation and its reversal", "method": {"name": "the symmetry of the structure as r²SCAN+rVV10 relaxed it, within 0.03 Å", "program": "dft", "known_error": "A shallow polar well can be lost in this method, as that of SbSI, a real ferroelectric, was in our tests."}, "notes": ["The values leave out spin–orbit coupling.", "The remaining notes are on the crystal's structure and ground state.", "The crystal's relaxation began in space group Pca2_1 with 8 atoms in the primitive cell, and ended within 0.03 Å of the higher symmetry of space group Pbcm.", "The gap in r²SCAN+rVV10 is typically 20 to 30% too narrow, by our tests.", "With spin–orbit coupling a gap in r²SCAN+rVV10 is usually too narrow, so it needn't be nearer the real one than the gap without."], "structure": {"cell": {"a": 5.93, "b": 5.508, "c": 4.707}, "sites": [["Pb", "4d", 0.2298, 0.0109, 0.25], ["O", "4d", 0.133, 0.407, 0.25]], "relaxed_in": "r²SCAN+rVV10", "starting_structure": "a calculated one from the Materials Project"}, "values": {"spontaneous_polarisation_μC_per_cm2": 0}, "ground_state": {"method": "r²SCAN+rVV10", "program": "dft", "energy_above_hull_meV_per_atom": 0, "magnetic_order": "none"}, "notes_on_the_results": {"notes": ["The polar starting structure relaxes into one that isn't polar, and so has nothing to reverse."]}}